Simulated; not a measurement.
{"formula": "Ba2PtAl", "space_group": "R3m", "property": "magnetic moments under pressure", "method": {"name": "r²SCAN+rVV10, from cells of slightly less and more volume with the shape and atoms relaxed, at 0 K", "program": "dft", "known_error": "In our tests of r²SCAN on three strongly magnetic metals, the net moment's fall with pressure was within 12% of the measured one in two of them, but three times too small in YFe₂, and in 29 crystals whose d ln m/d ln V was 1 or more, another meta-GGA found no magnetic order in half, and typically differed by a factor of two in the rest."}, "notes": ["Its molecules, chains or layers are only weakly bound to one another, so the modulus, and any slope per GPa, is rough.", "The values leave out spin–orbit coupling.", "The remaining notes are on the crystal's structure and ground state.", "r²SCAN+rVV10 can give a metal moments that are too large, or that the real one lacks, and can choose the wrong order."], "caution": "Some of these results are doubtful; see the notes after them.", "structure": {"cell": {"a": 4.418, "c": 26.311}, "sites": [["Ba", "3a", 0, 0, 0], ["Ba", "3a", 0, 0, 0.1721], ["Pt", "3a", 0, 0, 0.4196], ["Al", "3a", 0, 0, 0.7527]], "relaxed_in": "r²SCAN+rVV10", "starting_structure": "a calculated one from the Alexandria database"}, "values": {"log_moment_slope_with_log_volume": null, "hydrostatic_bulk_modulus_GPa": 16.0}, "ground_state": {"method": "r²SCAN+rVV10", "program": "dft", "energy_above_hull_meV_per_atom": 56, "magnetic_order": "ferromagnetic", "kind_of_order_is_decided_in_this_method": false}, "notes_on_the_results": {"notes": ["With 2% less and more volume (steps of 0.02 in ln V), and the shape and atoms relaxed, in the same magnetic order, the pressure changes by +0.34 and −0.31 GPa, which is a bulk modulus of 16.0 GPa. Each 1% of volume changes a by 0.22% and c by 0.57%.", "The integral of the spin density's size, which is 0.24 μB per atom, changes by +1.36% when squeezed and by −3.10% when stretched. Those make no single slope, as where the spin state changes. The squeezed side alone gives a d ln m/d ln V of −0.68 and the stretched side −1.55, and neither counts as a result.", "The remaining notes are on the crystal's structure and ground state.", "The magnetic order is undecided, since a rougher run with opposed spins, which are slight within the atomic spheres, ended near or below parallel spins and wasn't followed up."]}, "run_times": {"this_property": ["r²SCAN+rVV10 relaxation in a fixed cell, 5 runs (4 atoms, 1,350 k-points, spin-polarised): from 25 s (1 step) to 76 s (4 steps) on 16 vCPUs (AMD EPYC), summing to 4.0 min."]}}